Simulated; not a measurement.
{"material": "amorphous SiO₂/largely crystalline HfO₂ with an oxide layer of 50% B and 50% Y", "family": "dipole layers between amorphous silica and largely crystalline hafnia", "design": {"dopant": "B", "codopant": "Y", "share": 50}, "added_cations_1e14_per_cm2": {"B": 3.63, "Y": 3.63}, "method": "Learned potentials made this structure. NEP89 quenched the two films, and PET-MAD relaxed them, and then, with every mass set to 25 u, melted the middle of the stack at 5000 K, held it at 3200 K for 4.5 ps, cooled it to 1400 K in 9 ps and then to 100 K, and relaxed it. r²SCAN at 500 eV (PAW, Γ point, dipole correction) then relaxed it for up to 12 steps, towards 0.12 eV/Å. Atoms tagged 0 stayed where the potentials put them, and those tagged 2 moved as one body. The undoped stacks' and crystalline oxides' values were calculated beforehand in the DFT code, with the same PAW files. A threshold shift is the vacuum step of a blank, which is the same stack with a layer of HfO₂, less this stack's.", "check_against_measurements": "This method missed its check: for six elements, differences between mean shifts were 0.32 V off, where 0.25 was allowed and predicting no change gives 0.44. That supports a large change's direction, and not its size. The other quantities are unchecked. No measured shift was compared for B. Measured with Y alone, in other stacks: −0.14 V for 0.1 nm of its oxide, and −0.22 V for 0.7 nm (Zheng et al., IEEE Transactions on Electron Devices, 2022).", "limits": "There is no silicon channel, gate metal or fixed charge, and the layer was put at the interface by hand. The potentials have no explicit long-range electrostatics. PET-MAD's energies favour large dipoles more than r²SCAN's do, so it probably exaggerates differences between layers. The slab's free faces can set its gap. The melt's height is fixed by an assumed volume for each oxide, which the added thickness mostly repeats.", "note": "This is one small glass. Its step scatters from glass to glass by 0.6 to 1.2 V, depending on the layer, so only the mean of many is a prediction. A state's shares are as the DFT code divides it among the atoms, and another division would give other shares.", "zero_of_the_shifts": "The blank only adds HfO₂ to HfO₂, which should shift nothing, yet its vacuum step lies 0.26 ± 0.05 V from that of the stack with no layer, for an unknown cause. So the zero of these shifts is unsure by about that much, and those from the blank were mostly more negative than the measured ones. This layer's mean shift is negative from the blank and positive from the stack with no layer, so the calculation doesn't show which way it moves a threshold.", "threshold_shift_of_all_cells_V": {"mean": -0.194, "standard_error": 0.08, "cells": 128, "mean_from_the_stack_with_no_layer": 0.071}, "r2SCAN": {"vacuum_step_hafnia_less_silica_eV": -1.897, "slab_gap_eV": 3.866, "highest_filled_state_shares": {"Si": 0.01, "O": 0.94, "Hf": 0.0, "B": 0.02, "Y": 0.02}, "lowest_empty_state_shares": {"Si": 0.0, "O": 0.38, "Hf": 0.62, "B": 0.0, "Y": 0.0}, "threshold_shift_V": 0.032, "largest_force_left_eV_per_angstrom": 0.103, "dopants": {"B": {"effective_coordination_number": 2.96, "oxygen_bond_angstrom": 1.371, "share_of_its_oxygens_on_Si": 0.42, "share_of_its_oxygens_on_Hf": 0.33}, "Y": {"effective_coordination_number": 5.15, "oxygen_bond_angstrom": 2.237, "share_of_its_oxygens_on_Si": 0.42, "share_of_its_oxygens_on_Hf": 0.53}}, "Si_O_Si_bridges": 41, "oxygens_on_one_Si": 14, "O_O_bonds": 0}, "structure_from_the_learned_potentials": {"cell_angstrom": [10.5, 10.5, 29.0], "elements": "Si O O O O Si O Si O O O O O O O O Si O O O O Si Si O Si Si Si Si O O O O O O O O O Si O O O Si Si O O O Si O Si Si Si Si O O Si O O O O O O O Si Si O O Si Si O Si O O O O O O O Hf O O O O O O Hf Hf Hf Hf Hf Hf Hf O O Hf Hf Hf Hf Hf Hf Hf Hf Hf Hf O O O O O Hf O O O Hf O O Hf O O O O O O O O O O O O O Hf O O Hf O O O O O Hf O O O O O B O Y O O Y O O O B O O B O O Y O Y O B", "tags": "00000110011001011111111110001000100000011011111001110100100101001111111022111212111212111222212111111221221221112122111222122212221122221112211211111111111111111111", "positions_angstrom": [[9.438, 1.567, 7.361], [3.667, 6.087, 7.52], [10.252, 8.343, 5.74], [7.912, 2.169, 7.514], [0.241, 3.894, 8.642], [1.262, 7.3, 16.868], [3.432, 6.423, 19.223], [0.986, 3.529, 7.269], [6.335, 0.138, 7.275], [9.868, 6.768, 12.928], [5.611, 7.874, 11.816], [3.45, 8.221, 9.044], [4.907, 9.695, 5.384], [4.104, 2.081, 10.727], [9.073, 8.654, 8.24], [7.205, 4.565, 15.197], [2.626, 4.812, 15.418], [6.026, 0.454, 11.599], [2.837, 4.264, 11.439], [6.317, 1.506, 13.991], [8.35, 0.727, 12.811], [6.396, 6.962, 10.74], [7.666, 4.163, 11.487], [2.007, 6.039, 16.215], [9.877, 4.813, 9.638], [6.342, 1.71, 7.631], [2.511, 9.424, 8.454], [1.383, 8.343, 5.944], [0.316, 6.633, 18.052], [2.467, 2.821, 7.391], [5.47, 8.047, 7.324], [5.261, 2.635, 6.814], [6.519, 3.018, 11.465], [9.355, 0.16, 6.58], [1.267, 4.969, 6.595], [10.402, 2.577, 6.505], [9.43, 6.233, 8.98], [3.481, 10.419, 5.795], [10.253, 1.352, 8.755], [1.76, 10.29, 9.561], [5.443, 6.548, 9.476], [2.72, 5.62, 6.274], [2.817, 5.52, 12.452], [0.204, 5.262, 10.936], [6.074, 1.747, 9.211], [6.986, 5.628, 11.438], [2.803, 2.643, 11.501], [7.583, 8.795, 5.995], [6.082, 9.27, 6.46], [5.68, 1.831, 10.753], [6.806, 0.217, 12.984], [9.121, 7.705, 9.531], [2.229, 6.995, 5.51], [10.402, 0.265, 11.321], [9.071, 9.065, 6.651], [2.196, 9.582, 5.225], [1.498, 2.174, 10.632], [1.453, 8.596, 7.55], [3.56, 4.339, 5.607], [7.665, 7.838, 10.225], [3.37, 10.364, 7.436], [10.329, 7.925, 10.608], [4.518, 7.212, 8.333], [3.714, 2.834, 6.294], [10.433, 1.596, 13.729], [8.593, 3.959, 10.159], [9.938, 0.309, 12.865], [0.302, 6.732, 11.65], [2.85, 2.063, 12.994], [0.69, 0.915, 10.037], [2.253, 4.92, 13.863], [3.457, 1.497, 5.364], [0.214, 9.94, 21.748], [3.718, 2.166, 21.957], [1.954, 3.448, 16.005], [4.311, 9.787, 18.044], [8.399, 7.455, 16.138], [7.216, 0.694, 23.337], [9.841, 4.356, 15.55], [7.212, 9.94, 21.75], [0.154, 3.945, 17.846], [6.354, 0.998, 18.67], [1.903, 3.971, 19.794], [5.464, 7.101, 23.768], [7.061, 9.858, 19.67], [3.716, 0.692, 23.336], [7.082, 8.977, 15.83], [8.99, 7.739, 18.135], [10.465, 4.967, 19.587], [1.965, 8.531, 22.233], [8.965, 3.284, 22.253], [8.963, 4.658, 23.722], [1.966, 1.844, 23.772], [8.186, 1.537, 17.734], [5.465, 8.531, 22.233], [0.177, 10.092, 19.601], [1.844, 2.622, 18.01], [5.894, 4.377, 16.554], [3.556, 8.378, 19.23], [3.939, 4.613, 19.6], [4.568, 1.12, 17.55], [7.214, 5.951, 23.347], [3.714, 5.951, 23.347], [9.079, 3.599, 20.103], [8.964, 7.1, 23.768], [5.463, 9.905, 23.7], [1.829, 8.824, 20.104], [1.963, 4.658, 23.721], [5.466, 3.283, 22.253], [8.88, 8.672, 20.088], [8.849, 0.636, 19.362], [0.515, 7.966, 15.523], [0.214, 5.95, 23.346], [5.75, 5.289, 18.398], [3.713, 4.691, 21.768], [0.216, 0.694, 23.336], [7.468, 3.415, 17.843], [5.561, 7.894, 16.086], [10.308, 9.188, 17.9], [0.214, 4.692, 21.766], [5.464, 4.659, 23.721], [7.215, 4.693, 21.767], [1.163, 1.216, 19.155], [0.215, 2.169, 21.957], [8.968, 9.903, 23.701], [1.964, 7.1, 23.766], [3.834, 2.996, 18.286], [3.715, 7.414, 21.951], [0.214, 7.414, 21.949], [8.965, 8.53, 22.233], [7.389, 8.992, 17.928], [5.563, 3.552, 20.237], [1.967, 3.283, 22.253], [8.966, 1.843, 23.774], [7.214, 7.414, 21.95], [7.217, 2.169, 21.958], [7.753, 0.551, 16.096], [4.203, 4.811, 15.699], [7.245, 4.492, 19.566], [5.468, 1.843, 23.775], [1.966, 9.906, 23.701], [5.478, 8.642, 20.129], [2.681, 1.17, 16.846], [3.71, 9.939, 21.748], [4.625, 7.456, 12.7], [8.486, 4.058, 12.88], [8.504, 2.588, 14.443], [5.057, 0.209, 15.627], [1.887, 6.779, 12.0], [3.734, 8.837, 15.586], [4.308, 6.098, 12.584], [6.85, 9.385, 13.842], [4.036, 8.243, 13.59], [5.707, 1.334, 15.192], [9.804, 2.235, 16.536], [5.593, 2.363, 16.111], [0.661, 9.106, 14.719], [10.176, 9.465, 13.783], [8.66, 5.993, 19.267], [8.812, 5.957, 14.488], [1.767, 9.876, 14.834], [1.858, 1.592, 14.738], [2.456, 8.234, 17.393], [10.103, 3.59, 16.603]]}, "structure_after_r2SCAN": {"cell_angstrom": [10.5, 10.5, 29.0], "elements": "Si O O O O Si O Si O O O O O O O O Si O O O O Si Si O Si Si Si Si O O O O O O O O O Si O O O Si Si O O O Si O Si Si Si Si O O Si O O O O O O O Si Si O O Si Si O Si O O O O O O O Hf O O O O O O Hf Hf Hf Hf Hf Hf Hf O O Hf Hf Hf Hf Hf Hf Hf Hf Hf Hf O O O O O Hf O O O Hf O O Hf O O O O O O O O O O O O O Hf O O Hf O O O O O Hf O O O O O B O Y O O Y O O O B O O B O O Y O Y O B", "tags": "00000110011001011111111110001000100000011011111001110100100101001111111022111212111212111222212111111221221221112122111222122212221122221112211211111111111111111111", "positions_angstrom": [[9.438, 1.567, 7.361], [3.667, 6.087, 7.52], [10.252, 8.343, 5.74], [7.912, 2.169, 7.514], [0.241, 3.894, 8.642], [1.13, 7.439, 16.775], [3.236, 6.801, 19.174], [0.986, 3.529, 7.269], [6.335, 0.138, 7.275], [9.938, 6.895, 12.915], [5.583, 7.956, 11.769], [3.45, 8.221, 9.044], [4.907, 9.695, 5.384], [4.039, 2.224, 10.634], [9.073, 8.654, 8.24], [7.015, 4.836, 15.066], [2.411, 4.95, 15.3], [5.9, 0.58, 11.558], [2.78, 4.379, 11.361], [6.186, 1.745, 13.902], [8.239, 0.901, 12.771], [6.375, 7.025, 10.714], [7.624, 4.242, 11.434], [1.793, 6.086, 16.243], [9.875, 4.819, 9.634], [6.342, 1.71, 7.631], [2.511, 9.424, 8.454], [1.383, 8.343, 5.944], [0.173, 6.939, 18.028], [2.467, 2.821, 7.391], [5.47, 8.047, 7.324], [5.261, 2.635, 6.814], [6.441, 3.14, 11.414], [9.355, 0.16, 6.58], [1.267, 4.969, 6.595], [10.402, 2.577, 6.505], [9.43, 6.233, 8.98], [3.481, 10.419, 5.795], [10.253, 1.352, 8.755], [1.758, 10.301, 9.569], [5.436, 6.542, 9.477], [2.72, 5.62, 6.274], [2.771, 5.645, 12.354], [0.154, 5.296, 10.957], [6.064, 1.781, 9.198], [6.989, 5.729, 11.459], [2.751, 2.761, 11.439], [7.583, 8.795, 5.995], [6.082, 9.27, 6.46], [5.604, 1.952, 10.7], [6.677, 0.425, 12.944], [9.101, 7.708, 9.51], [2.229, 6.995, 5.51], [10.347, 0.33, 11.326], [9.071, 9.065, 6.651], [2.196, 9.582, 5.225], [1.45, 2.216, 10.621], [1.453, 8.596, 7.55], [3.56, 4.339, 5.607], [7.645, 7.88, 10.195], [3.37, 10.364, 7.436], [10.298, 7.979, 10.568], [4.518, 7.212, 8.333], [3.714, 2.834, 6.294], [10.355, 1.688, 13.735], [8.557, 3.995, 10.126], [9.822, 0.436, 12.844], [0.302, 6.801, 11.593], [2.833, 2.247, 12.952], [0.681, 0.928, 10.033], [2.077, 5.163, 13.752], [3.457, 1.497, 5.364], [-0.043, 10.398, 21.628], [3.461, 2.625, 21.836], [1.74, 3.564, 15.831], [4.165, 10.025, 17.739], [8.307, 7.664, 16.072], [6.96, 1.152, 23.217], [9.671, 4.627, 15.423], [6.956, 10.398, 21.63], [-0.078, 4.267, 17.722], [6.036, 1.292, 18.568], [1.662, 4.344, 19.693], [5.208, 7.559, 23.648], [6.829, 10.183, 19.543], [3.459, 1.151, 23.216], [7.019, 9.169, 15.762], [8.854, 8.074, 18.053], [10.231, 5.293, 19.472], [1.708, 8.99, 22.113], [8.709, 3.743, 22.132], [8.707, 5.117, 23.602], [1.71, 2.302, 23.652], [7.822, 1.87, 17.62], [5.208, 8.989, 22.112], [-0.07, 10.481, 19.486], [1.596, 2.943, 17.918], [5.714, 4.681, 16.423], [3.33, 8.742, 19.057], [3.69, 4.966, 19.46], [4.291, 1.411, 17.37], [6.958, 6.409, 23.227], [3.458, 6.409, 23.227], [8.802, 3.985, 19.991], [8.708, 7.558, 23.648], [5.207, 10.363, 23.58], [1.625, 9.264, 19.952], [1.706, 5.117, 23.601], [5.209, 3.741, 22.133], [8.677, 9.068, 19.985], [8.569, 0.992, 19.194], [0.367, 8.076, 15.45], [-0.042, 6.408, 23.226], [5.502, 5.663, 18.239], [3.456, 5.149, 21.648], [-0.041, 1.152, 23.216], [7.201, 3.787, 17.765], [5.46, 8.139, 15.941], [10.134, 9.544, 17.789], [-0.043, 5.15, 21.646], [5.208, 5.117, 23.601], [6.959, 5.151, 21.646], [0.841, 1.658, 19.144], [-0.042, 2.627, 21.837], [8.711, 10.362, 23.581], [1.707, 7.558, 23.646], [3.593, 3.301, 18.164], [3.458, 7.873, 21.831], [-0.043, 7.872, 21.829], [8.708, 8.988, 22.113], [7.185, 9.221, 17.852], [5.316, 3.974, 20.121], [1.71, 3.741, 22.133], [8.709, 2.301, 23.654], [6.958, 7.872, 21.83], [6.96, 2.627, 21.838], [7.487, 0.748, 16.038], [3.989, 4.963, 15.57], [6.989, 4.924, 19.44], [5.211, 2.302, 23.655], [1.709, 10.364, 23.581], [5.203, 9.061, 20.006], [2.344, 1.366, 16.916], [3.454, 10.397, 21.628], [4.565, 7.551, 12.624], [8.456, 4.167, 12.817], [8.404, 2.746, 14.367], [4.441, 0.741, 15.282], [1.902, 6.903, 11.812], [3.63, 9.044, 15.42], [4.274, 6.183, 12.54], [6.672, 9.604, 13.806], [3.926, 8.353, 13.464], [5.384, 1.692, 14.995], [9.444, 2.564, 16.478], [5.475, 2.627, 16.02], [0.493, 9.204, 14.638], [9.954, 9.584, 13.78], [8.454, 6.372, 19.179], [8.638, 6.164, 14.328], [1.62, 9.95, 14.682], [1.852, 1.647, 14.662], [2.328, 8.408, 17.214], [9.84, 3.892, 16.511]]}, "run_times": ["melt and quench of 2 cells with the learned potential PET-MAD, 64 runs (164 atoms): 2,114 to 5,485 s each on 4 vCPUs (AMD EPYC, Intel Xeon).", "r²SCAN relaxation, 128 runs (164 atoms): 118 to 1,173 s each on 16 vCPUs (AMD EPYC, Intel Xeon).", "HSE06 single point, 4 runs (164 atoms): 602 to 1,145 s each on 16 vCPUs (Intel Xeon)."]}